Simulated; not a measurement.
{"formula": "TaCr4Al", "space_group": "F-43m", "property": "optical response and colour of a metal", "method": {"name": "r²SCAN", "program": "dft", "known_error": "In our tests on 21 metals, its reflectance near 633 nm missed the measured one by 4 percentage points in the median, but by 19 to 28 in copper, TiN and AuAl₂, and in an earlier test by 38 in VN."}, "notes": ["The spectrum is that of independent particles, without local fields or spin–orbit coupling. The free electrons' damping isn't calculated, but taken as 0.1 eV. The transitions between bands are smeared by 0.1 eV, and their lifetimes, which would smooth peaks and dips, are left out.", "A reflectance is a flat surface's at normal incidence, and the colour is that of its mirror reflection in daylight. They and ε are means over polarisations. The film is free-standing and has that mean ε, and the sunlight is AM1.5G. The sphere is far smaller than the wavelength, and a value for a range is a mean over photon energy. The dip is the lowest clear local minimum from 390 to 750 nm, and its place is only rough.", "The lowest plasmon is taken as the first energy at which ε₁ rises through zero with an ε₂ under 2, or under 5 if that zero is sharp. The strongest peak of energy loss can lie far higher. Over 8 eV ε₁ often grazes zero, so the plasmon can be many eV wide, and another zero could have counted. Its energy hasn't been tested against measurement.", "The remaining notes are on the crystal's structure and ground state.", "r²SCAN puts the magnetic metals Cr, Fe and Co too low in energy beside many of their compounds, so one that has been made can seem unstable, most of all where that element is among its competing phases."], "structure": {"cell": {"a": 6.795}, "sites": [["Ta", "4a", 0, 0, 0], ["Cr", "16e", 0.6239, 0.6239, 0.6239], ["Al", "4c", 0.25, 0.25, 0.25]], "relaxed_in": "r²SCAN", "starting_structure": "a calculated one from the Alexandria database"}, "values": {"unscreened_plasma_energy_of_free_electrons_eV": 3.89, "lowest_plasmon_eV": 20.68, "interband_onset_eV": null, "reflectance_percent": {"450 nm": 62, "550 nm": 62, "633 nm": 66, "650 nm": 67}, "permittivity_at_633_nm": {"ε1": -7.5, "ε2": 36}, "dip_in_reflectance": {"wavelength_nm": 570, "reflectance_percent": 62}, "interband_ε2": {"0.5 eV": 22, "0.75 eV": 50, "1 eV": 50, "1.25 eV": 55, "1.5 eV": 64, "2 eV": 34, "3 eV": 17, "5 eV": 15}, "plasmonic_quality_−ε1/ε2_at_633_nm": 0.21, "colour_CIELAB": {"L*": 84, "a*": -1, "b*": 2, "C*": 2}, "sunlight_absorbed_by_an_opaque_piece_percent": 35, "daylight_through_a_10_nm_film_percent": 12, "absorption_of_a_small_sphere_in_water_um2_per_um3": {"400 to 700 nm": 10, "700 to 1350 nm": 2.3}, "mean_interband_ε2_from_800_to_2500_nm": 51}, "ground_state": {"method": "r²SCAN", "program": "dft", "energy_above_hull_meV_per_atom": 192, "magnetic_order": "none"}, "notes_on_the_results": {"notes": ["The mean ε₁ first rises through zero at 0.44 eV, but with an ε₂ of 31 that is too damped to count as a plasmon. The lowest zero that is sharp, or has little loss, is the plasmon at 20.68 eV.", "Up to 8 eV, the mean ε₂ of the transitions between bands has local peaks of 64 at 1.4 eV and 25 at 3.5 eV. It is already over 1 at 0.3 eV, the lowest energy that is looked at, so no onset is given. A clear window, in which it stays under 1 just above the plasmon, is looked for only where the plasmon lies under 5 eV.", "Between 0.5 and 5 eV, a small sphere of it in water absorbs with its most prominent peak at 4.80 eV, where its cross-section for each volume is 43 μm² per μm³ and ε is −3.7 + 12i. The sphere's plasmon needs ε₁ near −3.5 and a small ε₂."]}, "run_times": {"this_property": ["r²SCAN single point with independent-particle optics (6 atoms, 9×9×9 k-mesh, 89 bands, k·p interpolation between the k-points): 39 s on 4 vCPUs (AMD EPYC)."]}}